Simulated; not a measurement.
{"material": "amorphous SiO₂/largely crystalline HfO₂ with an oxide layer of 50% Dy and 50% Ge", "family": "dipole layers between amorphous silica and largely crystalline hafnia", "design": {"dopant": "Ge", "codopant": "Dy", "share": 50}, "added_cations_1e14_per_cm2": {"Dy": 3.63, "Ge": 3.63}, "method": "Learned potentials made this structure. NEP89 quenched the two films, and PET-MAD relaxed them, and then, with every mass set to 25 u, melted the middle of the stack at 5000 K, held it at 3200 K for 4.5 ps, cooled it to 1400 K in 9 ps and then to 100 K, and relaxed it. r²SCAN in our DFT code at 500 eV (PAW, Γ point, dipole correction) then relaxed it for up to 12 steps, towards 0.12 eV/Å. Atoms tagged 0 stayed where the potentials put them, and those tagged 2 moved as one body. The undoped stacks' and crystalline oxides' values were calculated beforehand in our DFT code, with the same PAW files. A threshold shift is the vacuum step of a blank, which is the same stack with a layer of HfO₂, less this stack's. The learned potential is poor for open 4f shells, so it melted Y in place of Dy, and only the DFT relaxation tells the two apart. There Dy is trivalent, with its 4f electrons held in the core, so their levels are left out of the gap.", "check_against_measurements": "This method missed its check: for six elements, differences between mean shifts were 0.32 V off, where 0.25 was allowed and predicting no change gives 0.44. That supports a large change's direction, and not its size. The other quantities are unchecked. Measured with Dy alone, in other stacks: about −0.25 V from a 1 nm cap, of which an unknown share reached the interface (Van Elshocht et al., Journal of Vacuum Science and Technology B 27, 209, 2009). No measured shift was compared for Ge.", "limits": "There is no silicon channel, gate metal or fixed charge, and the layer was put at the interface by hand. The potentials have no explicit long-range electrostatics. PET-MAD's energies favour large dipoles more than r²SCAN's do, so it probably exaggerates differences between layers. The slab's free faces can set its gap. The melt's height is fixed by an assumed volume for each oxide, which the added thickness mostly repeats.", "note": "This is one small glass. Its step scatters from glass to glass by 0.6 to 1.2 V, depending on the layer, so only the mean of many is a prediction. A state's shares are as our DFT code divides it among the atoms, and another division would give other shares.", "caution": "Some of these results are doubtful; see the notes after them.", "zero_of_the_shifts": "The blank only adds HfO₂ to HfO₂, which should shift nothing, yet its vacuum step lies 0.26 ± 0.05 V from that of the stack with no layer, for an unknown cause. So the zero of these shifts is unsure by about that much, and those from the blank were mostly more negative than the measured ones. This layer's mean shift is negative from the blank and positive from the stack with no layer, so the calculation doesn't show which way it moves a threshold.", "threshold_shift_of_all_cells_V": {"mean": -0.188, "standard_error": 0.068, "cells": 127, "mean_from_the_stack_with_no_layer": 0.074}, "r2SCAN": {"vacuum_step_hafnia_less_silica_eV": -2.521, "slab_gap_eV": 3.548, "highest_filled_state_shares": {"O": 0.95, "Si": 0.03, "Hf": 0.0, "Dy": 0.01, "Ge": 0.0}, "lowest_empty_state_shares": {"O": 0.43, "Si": 0.0, "Hf": 0.56, "Dy": 0.0, "Ge": 0.01}, "threshold_shift_V": 1.152, "largest_force_left_eV_per_angstrom": 0.112, "dopants": {"Dy": {"effective_coordination_number": 4.67, "oxygen_bond_angstrom": 2.257, "share_of_its_oxygens_on_Si": 0.53, "share_of_its_oxygens_on_Hf": 0.37}, "Ge": {"effective_coordination_number": 3.95, "oxygen_bond_angstrom": 1.759, "share_of_its_oxygens_on_Si": 0.33, "share_of_its_oxygens_on_Hf": 0.4}}, "Si_O_Si_bridges": 40, "oxygens_on_one_Si": 16, "O_O_bonds": 0}, "structure_from_the_learned_potentials": {"cell_angstrom": [10.5, 10.5, 29.0], "elements": "O O Si O O O O Si Si O O Si O O O Si O O Si Si Si O O Si O O O Si O O Si Si O O O O O Si Si O O O Si Si O O Si O O Si O O O O O O O O O Si O Si Si O O O O Si Si O O Si Hf O O O Hf Hf O O O Hf O Hf O Hf Hf O O Hf Hf O O O O Hf O O O O Hf Hf O Hf Hf O O O O O O O O O Hf Hf Hf Hf O O O O O Hf O O Hf O O O O Hf O O O Hf Hf O O O Hf O O O O O O O Dy O O O O O Ge Dy Dy Ge O O Ge Ge O Dy O O", "tags": "1000101110101100011011011111001100111011010100010001010111100101000010001122121211112122222221222112121221121122111212221221111111121222112212211111111111111111111111", "positions_angstrom": [[9.916, 2.505, 10.485], [0.514, 7.755, 7.904], [7.578, 5.099, 5.943], [5.448, 2.96, 7.297], [9.882, 10.352, 10.99], [6.96, 9.418, 5.726], [8.331, 7.396, 11.082], [8.702, 3.328, 11.206], [2.94, 0.342, 9.399], [1.35, 4.02, 5.359], [5.982, 0.554, 17.576], [0.034, 3.964, 6.343], [1.515, 0.972, 9.962], [3.994, 9.347, 13.309], [3.249, 5.728, 5.589], [6.077, 6.374, 8.197], [7.47, 6.648, 5.369], [9.688, 6.111, 9.388], [10.34, 1.025, 9.964], [3.808, 7.034, 6.353], [5.97, 3.055, 10.57], [7.458, 3.546, 10.149], [5.039, 7.69, 5.524], [10.254, 9.9, 12.506], [0.38, 6.79, 11.605], [9.19, 8.84, 13.116], [6.041, 1.424, 10.462], [6.781, 7.747, 10.797], [6.71, 7.757, 7.63], [0.316, 5.029, 7.534], [5.894, 0.04, 9.591], [5.22, 9.905, 14.198], [4.504, 6.445, 7.727], [2.979, 3.756, 7.43], [8.181, 2.567, 12.514], [4.313, 10.12, 9.972], [9.138, 4.844, 11.639], [4.164, 3.02, 8.254], [9.466, 6.287, 10.969], [5.176, 3.227, 15.82], [4.05, 3.232, 5.106], [1.826, 6.04, 9.537], [5.555, 2.891, 5.691], [4.419, 4.633, 15.377], [9.461, 0.794, 8.537], [3.743, 1.508, 8.662], [9.966, 0.881, 7.007], [6.7, 9.248, 10.162], [0.534, 10.145, 6.695], [2.902, 4.169, 5.839], [2.411, 9.718, 8.434], [6.186, 6.521, 9.805], [6.595, 4.036, 5.179], [5.628, 3.659, 12.064], [0.008, 2.388, 6.731], [3.498, 5.273, 16.474], [8.44, 7.748, 17.816], [1.76, 4.558, 11.76], [3.116, 6.777, 11.772], [0.559, 6.25, 8.545], [9.084, 4.483, 5.777], [8.078, 8.863, 14.275], [1.488, 8.949, 7.349], [4.764, 3.683, 9.627], [8.576, 0.774, 6.197], [6.12, 1.372, 5.516], [6.996, 5.216, 7.478], [7.029, 0.372, 6.452], [1.81, 6.114, 11.185], [2.605, 8.134, 6.463], [6.599, 0.377, 8.076], [6.583, 7.89, 6.005], [4.655, 8.687, 17.512], [5.49, 1.746, 19.992], [6.514, 5.571, 23.886], [1.595, 0.323, 22.08], [4.287, 3.658, 19.807], [2.706, 9.07, 22.362], [2.896, 7.777, 17.684], [9.372, 3.821, 21.881], [2.73, 5.032, 20.229], [1.687, 2.401, 17.726], [8.168, 1.64, 20.162], [0.854, 4.44, 19.906], [4.072, 2.073, 23.85], [1.656, 9.204, 18.471], [0.12, 0.319, 23.467], [4.125, 0.323, 21.886], [9.32, 2.072, 23.841], [2.709, 2.072, 22.371], [7.956, 5.57, 22.358], [9.319, 5.575, 23.837], [6.516, 9.066, 23.886], [1.404, 4.324, 17.99], [1.263, 2.071, 23.894], [5.371, 0.317, 23.471], [4.122, 3.82, 21.887], [2.706, 9.368, 20.226], [5.238, 1.04, 14.473], [6.841, 3.818, 22.079], [6.053, 7.064, 19.904], [5.369, 7.318, 23.464], [3.54, 4.457, 13.953], [5.37, 3.819, 23.472], [7.958, 2.07, 22.364], [0.325, 8.521, 17.056], [5.321, 9.28, 19.468], [1.592, 3.821, 22.081], [5.363, 5.267, 19.744], [8.745, 0.024, 18.207], [9.37, 7.319, 21.875], [6.842, 0.319, 22.077], [7.811, 6.141, 20.124], [7.765, 9.007, 20.262], [4.534, 1.408, 16.433], [0.117, 3.82, 23.47], [6.904, 0.294, 19.33], [2.706, 5.572, 22.364], [1.262, 5.573, 23.888], [9.374, 0.324, 21.879], [5.907, 7.159, 17.884], [4.12, 7.318, 21.88], [6.515, 2.067, 23.89], [3.896, 0.499, 19.766], [3.778, 2.555, 18.124], [0.222, 2.566, 19.505], [9.948, 0.728, 19.776], [2.76, 2.105, 20.307], [1.275, 9.295, 12.508], [6.732, 9.599, 13.734], [0.772, 4.623, 14.588], [0.117, 7.32, 23.462], [0.034, 9.17, 19.785], [1.589, 7.321, 22.069], [4.072, 9.068, 23.836], [7.956, 9.069, 22.356], [1.044, 1.24, 14.726], [2.601, 1.906, 16.01], [6.84, 7.32, 22.069], [1.264, 9.067, 23.886], [9.279, 7.535, 19.711], [9.321, 9.071, 23.832], [4.07, 5.573, 23.842], [0.071, 2.494, 16.175], [4.936, 9.346, 15.711], [2.212, 7.309, 14.594], [8.622, 9.776, 15.564], [1.892, 2.28, 13.316], [7.511, 6.039, 16.299], [8.179, 3.928, 15.212], [1.928, 10.038, 15.061], [6.003, 7.509, 12.155], [3.397, 10.382, 17.856], [7.826, 7.407, 14.862], [2.356, 8.84, 13.83], [4.866, 5.828, 12.499], [1.587, 6.33, 16.406], [9.179, 9.167, 17.08], [9.783, 5.502, 16.571], [5.706, 5.434, 14.753], [9.875, 4.052, 15.611], [1.927, 3.989, 13.374], [0.141, 6.182, 19.513], [6.661, 2.86, 13.898], [0.926, 0.569, 18.237], [10.14, 0.655, 13.515]]}, "structure_after_r2SCAN": {"cell_angstrom": [10.5, 10.5, 29.0], "elements": "O O Si O O O O Si Si O O Si O O O Si O O Si Si Si O O Si O O O Si O O Si Si O O O O O Si Si O O O Si Si O O Si O O Si O O O O O O O O O Si O Si Si O O O O Si Si O O Si Hf O O O Hf Hf O O O Hf O Hf O Hf Hf O O Hf Hf O O O O Hf O O O O Hf Hf O Hf Hf O O O O O O O O O Hf Hf Hf Hf O O O O O Hf O O Hf O O O O Hf O O O Hf Hf O O O Hf O O O O O O O Dy O O O O O Ge Dy Dy Ge O O Ge Ge O Dy O O", "tags": "1000101110101100011011011111001100111011010100010001010111100101000010001122121211112122222221222112121221121122111212221221111111121222112212211111111111111111111111", "positions_angstrom": [[9.917, 2.5, 10.501], [0.514, 7.755, 7.904], [7.578, 5.099, 5.943], [5.448, 2.96, 7.297], [9.87, 10.332, 10.931], [6.96, 9.418, 5.726], [8.337, 7.393, 11.067], [8.711, 3.335, 11.216], [2.94, 0.342, 9.399], [1.35, 4.02, 5.359], [5.874, 0.634, 17.529], [0.034, 3.964, 6.343], [1.514, 0.981, 9.958], [4.015, 9.498, 13.192], [3.249, 5.728, 5.589], [6.077, 6.374, 8.197], [7.47, 6.648, 5.369], [9.701, 6.092, 9.397], [10.341, 1.031, 9.949], [3.808, 7.034, 6.353], [5.982, 3.068, 10.552], [7.475, 3.56, 10.151], [5.039, 7.69, 5.524], [10.265, 9.914, 12.441], [0.386, 6.812, 11.598], [9.194, 8.88, 13.084], [6.046, 1.441, 10.455], [6.791, 7.768, 10.8], [6.71, 7.757, 7.63], [0.316, 5.029, 7.534], [5.896, 0.052, 9.588], [5.218, 10.039, 14.119], [4.504, 6.445, 7.727], [2.979, 3.756, 7.43], [8.179, 2.602, 12.535], [4.316, 10.132, 9.981], [9.169, 4.846, 11.653], [4.164, 3.02, 8.254], [9.477, 6.288, 10.971], [5.136, 3.35, 15.814], [4.05, 3.232, 5.106], [1.845, 6.096, 9.514], [5.555, 2.891, 5.691], [4.41, 4.756, 15.323], [9.461, 0.794, 8.537], [3.743, 1.508, 8.662], [9.966, 0.881, 7.007], [6.703, 9.264, 10.169], [0.534, 10.145, 6.695], [2.902, 4.169, 5.839], [2.411, 9.718, 8.434], [6.165, 6.537, 9.818], [6.595, 4.036, 5.179], [5.638, 3.696, 12.035], [0.008, 2.388, 6.731], [3.492, 5.417, 16.412], [8.397, 7.872, 17.737], [1.858, 4.64, 11.701], [3.117, 6.908, 11.741], [0.559, 6.25, 8.545], [9.084, 4.483, 5.777], [8.054, 9.001, 14.206], [1.488, 8.949, 7.349], [4.773, 3.696, 9.616], [8.576, 0.774, 6.197], [6.12, 1.372, 5.516], [6.996, 5.216, 7.478], [7.029, 0.372, 6.452], [1.833, 6.202, 11.15], [2.605, 8.134, 6.463], [6.599, 0.377, 8.076], [6.583, 7.89, 6.005], [4.611, 8.838, 17.428], [5.408, 1.895, 19.937], [6.414, 5.723, 23.818], [1.495, 0.475, 22.012], [4.2, 3.808, 19.74], [2.606, 9.222, 22.294], [2.85, 7.919, 17.623], [9.272, 3.973, 21.814], [2.641, 5.178, 20.167], [1.594, 2.54, 17.643], [8.093, 1.77, 20.088], [0.78, 4.565, 19.823], [3.972, 2.225, 23.782], [1.594, 9.339, 18.391], [0.02, 0.472, 23.399], [4.025, 0.476, 21.818], [9.221, 2.225, 23.774], [2.609, 2.225, 22.303], [7.856, 5.722, 22.29], [9.219, 5.728, 23.77], [6.416, 9.218, 23.819], [1.34, 4.466, 17.922], [1.163, 2.223, 23.826], [5.271, 0.469, 23.403], [4.023, 3.972, 21.819], [2.605, 9.54, 20.166], [5.2, 1.165, 14.437], [6.742, 3.97, 22.011], [5.955, 7.224, 19.839], [5.269, 7.47, 23.397], [3.538, 4.532, 13.91], [5.27, 3.971, 23.404], [7.858, 2.222, 22.296], [0.275, 8.679, 16.968], [5.224, 9.417, 19.428], [1.492, 3.973, 22.013], [5.268, 5.42, 19.716], [8.664, 0.147, 18.138], [9.27, 7.472, 21.807], [6.742, 0.471, 22.009], [7.711, 6.298, 20.068], [7.673, 9.142, 20.2], [4.446, 1.547, 16.371], [0.017, 3.973, 23.402], [6.819, 0.428, 19.277], [2.606, 5.724, 22.296], [1.162, 5.725, 23.82], [9.274, 0.476, 21.812], [5.855, 7.314, 17.836], [4.02, 7.47, 21.812], [6.415, 2.219, 23.823], [3.809, 0.652, 19.686], [3.692, 2.664, 18.073], [0.132, 2.695, 19.438], [9.874, 0.855, 19.703], [2.673, 2.253, 20.249], [1.285, 9.32, 12.422], [6.738, 9.774, 13.646], [0.763, 4.777, 14.503], [0.017, 7.472, 23.394], [-0.046, 9.297, 19.705], [1.489, 7.473, 22.002], [3.972, 9.221, 23.769], [7.856, 9.222, 22.288], [0.993, 1.328, 14.662], [2.535, 2.029, 15.949], [6.74, 7.472, 22.001], [1.164, 9.22, 23.819], [9.191, 7.672, 19.641], [9.221, 9.223, 23.764], [3.97, 5.725, 23.774], [0.025, 2.646, 16.083], [4.93, 9.419, 15.606], [2.275, 7.44, 14.538], [8.599, 9.932, 15.486], [1.83, 2.385, 13.271], [7.475, 6.161, 16.231], [8.152, 4.088, 15.16], [1.976, 10.172, 14.946], [6.039, 7.54, 12.178], [3.323, 10.502, 17.775], [7.755, 7.573, 14.837], [2.402, 8.951, 13.732], [4.857, 5.867, 12.386], [1.583, 6.479, 16.315], [9.12, 9.301, 17.003], [9.774, 5.675, 16.472], [5.707, 5.507, 14.668], [9.855, 4.22, 15.518], [1.922, 4.089, 13.328], [0.023, 6.291, 19.5], [6.638, 2.979, 13.881], [0.856, 0.706, 18.169], [10.159, 0.692, 13.42]]}, "notes_on_the_results": {"known_limit": "Where our DFT code holds a lanthanide's 4f shell in the core, it uses pslibrary's PAW files with an added f projector. That projector was set by agreement with VASP, so a repeat in VASP isn't wholly independent. "}, "run_times": ["melt and quench of 2 cells with the learned potential PET-MAD, 64 runs (166 atoms): 1,964 to 5,375 s each on 4 vCPUs (AMD EPYC, Intel Xeon).", "r²SCAN relaxation in our DFT code, 128 runs (166 atoms): 105 to 1,311 s each on 16 vCPUs (AMD EPYC, Intel Xeon).", "HSE06 single point in our DFT code, 4 runs (166 atoms): 472 to 553 s each on 16 vCPUs (AMD EPYC)."]}